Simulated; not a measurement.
{"formula": "FeSi2", "space_group": "Cmce", "property": "sound speeds, the Debye temperature, and rough estimates of the thermal conductivity", "method": {"name": "Christoffel's equation for sound, starting from the crystal as relaxed in MS2", "program": "VASP 6.6.1", "run_in": "MS2", "by_quantity": ["Debye temperature, longitudinal speed of sound, transverse speed of sound: MS2, from the elastic constants"], "in_general": "The elastic constants, from strained cells in the ground state's own method, give the speeds and the Debye temperature. Cahill's model gives the conductivity of a glass, and Slack's formula a rough one for the crystal, with no scattering calculated and the anharmonicity guessed from Poisson's ratio. In our test on 51 measured crystals, with r²SCAN's elastic constants, Slack's was typically off by a factor of 2.6, either way. The ground state's own program gives the stresses. Our own scripts fit the elastic constants to them, and apply the published formulas."}, "structure": {"cell": {"a": 9.777, "b": 7.685, "c": 7.784}, "sites": [["Fe", "8d", 0.2155, 0, 0], ["Fe", "8f", 0, 0.192, 0.1818], ["Si", "16g", 0.1271, 0.0453, 0.7268], ["Si", "16g", 0.1284, 0.2259, 0.4462]], "relaxed_in": "MS2", "starting_structure": "a measured one from the Crystallography Open Database"}, "values": {"longitudinal_sound_speed_of_a_polycrystal_in_km/s": 8.57, "shear_sound_speed_of_a_polycrystal_in_km/s": 5.18, "Debye_mean_of_the_sound_speeds_in_km/s": 5.72, "highest_sound_speed_in_any_direction_in_km/s": 8.86, "lowest_sound_speed_in_any_direction_in_km/s": 4.99, "acoustic_impedance_of_a_polycrystal_in_MRayl": 43.6, "Debye_temperature_from_the_elastic_constants_in_K": 741, "least_lattice_thermal_conductivity_at_300_K_by_Cahill's_model_in_W/(m_K)": 1.45, "lattice_thermal_conductivity_at_300_K_by_Slack's_formula_in_W/(m_K)": 25.6}, "notes_on_the_results": {"notes": ["Sound, from the elastic constants by VASP's MS2: in a polycrystal 8.57 km/s lengthwise and 5.18 in shear, from a bulk modulus of 192 GPa, a shear modulus of 137 GPa and a density of 5.09 g/cm³. Its acoustic impedance is 43.6 MRayl.", "The three waves' speeds in km/s are 8.17, 5.19 and 5.10 along a; 8.86, 5.29 and 5.19 along b; 8.71, 5.29 and 5.10 along c. Over all directions they range from 4.99 to 8.86.", "Debye temperature: 741 K, from a mean speed of 5.72 km/s, which is over the single crystal's directions and weights the slowest waves most.", "Cahill's model gives 1.45 W/(m K) at 300 K for the conductivity that its lattice would have as a glass, which is roughly the least that it could have.", "Slack's formula gives 26 W/(m K) at 300 K, for 24 atoms in the primitive cell and a Grüneisen parameter of 1.34, which is only guessed from Poisson's ratio, 0.21. No scattering of phonons was calculated."]}, "run_times": {"this_calculation": ["The learned potential PET-OMat, finite-difference Hessian to precondition DFT's relaxation, 6 runs (24 atoms): 19 to 21 s each on 4 vCPUs (AMD EPYC), summing to 2.0 min.", "VASP, MS2 relaxation in a fixed cell for the elastic constants, 6 runs (24 atoms, 60 k-points): from 13 min (3 steps) to 27 min (5 steps) on 16 vCPUs, summing to 1.7 h.", "Together these used 28 vCPU-hours."]}}